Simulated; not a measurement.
{"formula": "BaUTiO6", "space_group": "P2_1/c", "property": "orbital make-up of the electronic states", "method": {"name": "r²SCAN, with Löwdin's projections of the states", "program": "our DFT code", "known_error": "In our tests on 61 crystals, our DFT code and VASP agreed within 0.05 eV on a centre and 1 point on a share nine times in ten, but another choice of orbitals often changes a share by 10 to 60% of itself, and typically moves a centre by 0.1 eV, or by 0.3 for an early metal's d and 0.7 for a metal's p."}, "notes": ["Our DFT code projects the states on free atoms' orbitals, made orthogonal by Löwdin's method, and our own script averages over energy, so counts and shares are approximate.", "A shell's centre is the mean energy of the middle 80% of its filled states, over all its element's atoms, and its marks are the means around their 10% and 90% points. Its count includes its share of the bonds, so a formally empty shell has one too.", "What a shell has below the lowest energy that is counted, as in the 2s bands of N, O and F, is left out, so its count can be short.", "Energies are from the valence-band top, and states are counted down to −12 eV, or −17 for Ba 5p. A shell may have gaps between its marks, so its centre is a mean and needn't be a level. Weight in a distant band can pull a mark far out, and the centre too.", "In reality the 5f states of U are much changed by spin–orbit coupling and by correlation, which are left out, so their figures are only a rough guide.", "The shares of the highest filled and the lowest empty state are means over any states that are degenerate with them. Those within 0.3 eV can differ, since a flatter band nearby can outweigh that state.", "The rest of the states lies in shells that aren't named, such as most elements' outer s, or in no orbital, as between the atoms. Most metals' empty p shells aren't projected on, so their neighbours' counts and shares take in part of that weight.", "The empty d shell of Ba is projected on for the shares, and not for the counts.", "The d shells of Ba and U are wide enough to take in part of the neighbours' states, so their weight in the filled states can be too high.", "These states are calculated without spin–orbit coupling, which would split Ba 5p.", "The remaining notes are on the crystal's structure and ground state.", "Where empty 5f levels set the gap, that in r²SCAN can be far narrower than a hybrid functional's, and we haven't tested it against measurement.", "With spin–orbit coupling a gap in r²SCAN is usually too narrow, so it needn't be nearer the real one than the gap without."], "caution": "The crystal's structure or ground state is in some doubt; see the notes after the results.", "values": {"filled_shells": {"Ba 5p": {"electrons_per_atom": 5.9, "centre_eV": -10.5, "lower_mark_eV": -10.7, "upper_mark_eV": -9.9}, "U 6d": {"electrons_per_atom": 1.7, "centre_eV": -3.46, "lower_mark_eV": -4.2, "upper_mark_eV": -2.2}, "U 5f": {"electrons_per_atom": 2.5, "centre_eV": -1.93, "lower_mark_eV": -3.1, "upper_mark_eV": -0.5}, "Ti 3d": {"electrons_per_atom": 2.1, "centre_eV": -2.5, "lower_mark_eV": -3.9, "upper_mark_eV": -1.2}, "O 2p": {"electrons_per_atom": 4.7, "centre_eV": -2.14, "lower_mark_eV": -3.8, "upper_mark_eV": -0.7}}, "shares_within_0.3_eV_of_the_valence_band_top_percent": {"O 2p": 79, "U 5f": 13, "Ti 3d": 1, "Ba 5d": 1, "the rest": 7}, "shares_within_0.3_eV_of_the_conduction_band_bottom_percent": {"U 5f": 94, "O 2p": 4, "Ti 3d": 1, "the rest": 1}, "shares_of_the_highest_filled_state_percent": {"O 2p": 84, "U 5f": 10, "Ti 3d": 1, "the rest": 6}, "shares_of_the_lowest_empty_state_percent": {"U 5f": 96, "O 2p": 2, "Ti 3d": 1}}, "structure": {"cell": {"a": 6.489, "b": 8.605, "c": 10.25, "beta": 103.37}, "sites": [["Ba", "4e", 0.0374, 0.2335, 0.3418], ["U", "4e", 0.4764, 0.0178, 0.178], ["Ti", "4e", 0.3857, 0.6515, 0.951], ["O", "4e", 0.1214, 0.6613, 0.9475], ["O", "4e", 0.1861, 0.0418, 0.1271], ["O", "4e", 0.2332, 0.0099, 0.7635], ["O", "4e", 0.4169, 0.7151, 0.7774], ["O", "4e", 0.4266, 0.0612, 0.3875], ["O", "4e", 0.4903, 0.1509, 0.9868]], "relaxed_in": "r²SCAN", "starting_structure": "a measured one from the Crystallography Open Database"}, "ground_state": {"method": "r²SCAN", "program": "our DFT code", "energy_above_hull_meV_per_atom": 0, "magnetic_order": "none"}, "notes_on_the_results": {"notes": ["The highest energy at which Ba 5p holds most of the states is −10.12 eV, and the next band begins 5.60 eV above that.", "The remaining notes are on the crystal's structure and ground state.", "The ground state's band edges weren't searched for again with spin–orbit coupling, so its gap with that may be too wide."]}, "run_times": {"this_property": ["Our DFT code, r²SCAN single point with density of states, 2 runs (36 atoms, 36 k-points, 378-point k-mesh for the density of states): 2.1 to 2.4 min each on 16 vCPUs (AMD EPYC).", "Of these, the runs added for the analysis of the shells (methods run: r²SCAN) used 39 vCPU-minutes.", "Of these, the runs added for the analysis of the band edges (methods run: r²SCAN) used 33 vCPU-minutes.", "A calculation may also rest on runs that weren't added for it."]}}